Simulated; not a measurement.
{"formula": "Zn3Ga2Sn", "space_group": "C2/m", "property": "plasma frequency and Fermi velocity", "method": {"name": "r²SCAN", "program": "The DFT code and BoltzTraP2 26.3.1", "known_error": "In our tests on 28 metals, its plasma frequencies missed the measured ones by 13% in the median and were mostly too high, most of all in the magnets Fe and FeSn, at 1.7 and 2.6 times the measured."}, "notes": ["BoltzTraP2 interpolated the bands from 5121 irreducible k-points. The sums over the Fermi surface are at 300 K, without spin–orbit coupling. The plasma frequency is Drude's, unscreened. All electrons are taken to have one mean free path λ, which isn't calculated. Correlations that make electrons heavier are left out.", "The remaining notes are on the crystal's structure and ground state.", "r²SCAN puts grey tin, the reference for Sn, about 0.1 eV per atom too far below white tin, the metal (against the real difference in Mehl et al., arXiv:2010.07168). So a metal's formation energy can be about 0.1 eV too high for each Sn atom, as our fit to measured intermetallics also finds, with a wide scatter. That changes its energy above the hull only where elemental Sn is a competing phase."], "caution": "The crystal's structure or ground state is in some doubt; see the notes after the results.", "structure": {"cell": {"a": 11.819, "b": 3.876, "c": 10.765, "beta": 115.78}, "sites": [["Zn", "4i", 0.049, 0, 0.4064], ["Zn", "4i", 0.2908, 0, 0.5972], ["Zn", "4i", 0.3758, 0, 0.4026], ["Ga", "4i", 0.2094, 0, 0.7891], ["Ga", "4i", 0.5241, 0, 0.7856], ["Sn", "4i", 0.1273, 0, 0.009]], "relaxed_in": "r²SCAN", "starting_structure": "a calculated one from the Alexandria database"}, "values": {"plasma_frequency_eV": 7.05, "rms_fermi_velocity_1e5_m_per_s": 10.0, "resistivity_times_mean_free_path_1e-16_ohm_m2": 10.6, "lowest_plasma_frequency_eV": 5.91, "highest_plasma_frequency_eV": 8.13, "resistivity_times_mean_free_path_along_best_axis_1e-16_ohm_m2": 8.6, "resistivity_times_mean_free_path_along_worst_axis_1e-16_ohm_m2": 13.5}, "ground_state": {"method": "r²SCAN", "program": "dft", "energy_above_hull_meV_per_atom": 105, "magnetic_order": "none"}, "notes_on_the_results": {"notes": ["The plasma frequency is 8.13 eV along b, 6.95 at 13° from the normal to the ab plane and 5.91 at 13° from a, with a root mean square of 7.05. On their own k-mesh, these sums have 0.35 states per eV and atom at the Fermi level.", "The resistivity times λ is 8.60 × 10⁻¹⁶ Ω m² along b, 10.7 at 13° from the normal to the ab plane and 13.5 at 13° from a, with a harmonic mean of 10.6.", "The remaining notes are on the crystal's structure and ground state.", "The crystal's relaxation moved far from the starting structure."]}, "run_times": {"this_property": ["r²SCAN single point with band energies, 13 runs (12 atoms, 240 k-points): from 12 s (bands at 112 k-points) to 50 s (bands at 1,281 k-points) on 16 vCPUs (AMD EPYC), summing to 6.8 min.", "BoltzTraP2, band interpolation and Boltzmann transport, 4 runs (12 atoms): from 12 s (8 bands, 112 irreducible k-points) to 27 s (9 bands, 2,017 irreducible k-points) on 4 vCPUs (Intel Xeon), summing to 70 s.", "BoltzTraP2, band interpolation and Boltzmann transport (12 atoms, 9 bands, 5,121 irreducible k-points): 73 s on 32 vCPUs (AMD EPYC).", "Together these used 2.5 vCPU-hours."]}}